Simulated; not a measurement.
{"formula": "Rh2AuZn3", "space_group": "P4/mmm", "property": "orbital make-up of the electronic states", "method": {"name": "r²SCAN, with Löwdin's projections of the states", "program": "our DFT code", "known_error": "In our tests on 61 crystals, our DFT code and VASP agreed within 0.05 eV on a centre and 1 point on a share nine times in ten, but another choice of orbitals often changes a share by 10 to 60% of itself, and typically moves a centre by 0.1 eV, or by 0.3 for an early metal's d and 0.7 for a metal's p."}, "notes": ["Our DFT code projects the states on free atoms' orbitals, made orthogonal by Löwdin's method, and our own script averages over energy, so counts and shares are approximate.", "A shell's centre is the mean energy of the middle 80% of its filled states, over all its element's atoms, and its marks are the means around their 10% and 90% points. Its count includes its share of the bonds, so a formally empty shell has one too.", "In our tests against measurement (in arXiv:1505.05245 and arXiv:2007.11150), r²SCAN put the d states of Zn and Cd 1.6 to 3.2 eV too high.", "Energies are from the Fermi level, and states are counted down to −12 eV, or −17 for Zn 3d. A shell may have gaps between its marks, so its centre is a mean and needn't be a level. Weight in a distant band can pull a mark far out, and the centre too.", "Densities of states are of both spins, and are converged to about 5%, except beside narrow peaks and in dips. Those at the Fermi level are averaged over about 0.1 eV, so beside a steep edge they take in its tail.", "These states are calculated without spin–orbit coupling, which would split Au 5d."], "caution": "Some of these results are doubtful; see the notes after them.", "structure": {"cell": {"a": 3.081, "c": 8.855}, "sites": [["Rh", "2g", 0, 0, 0.3356], ["Au", "1a", 0, 0, 0], ["Zn", "1d", 0.5, 0.5, 0.5], ["Zn", "2h", 0.5, 0.5, 0.1843]], "relaxed_in": "r²SCAN", "starting_structure": "a calculated one from the Alexandria database"}, "values": {"filled_shells": {"Rh 4d": {"electrons_per_atom": 8.8, "centre_eV": -2.12, "lower_mark_eV": -4.9, "upper_mark_eV": -0.7}, "Au 5d": {"electrons_per_atom": 9.8, "centre_eV": -5.11, "lower_mark_eV": -7.2, "upper_mark_eV": -3.4}, "Zn 3d": {"electrons_per_atom": 10.0, "centre_eV": -7.14, "lower_mark_eV": -7.7, "upper_mark_eV": -6.1}}, "states_at_the_fermi_level_per_eV_per_atom": 0.25, "mean_states_per_eV_per_atom_in_ranges_from_the_fermi_level": {"−1.5 to 0 eV": 0.83, "−0.3 to 0 eV": 0.29, "0 to 0.3 eV": 0.24, "0 to 1.5 eV": 0.29}, "shares_at_the_fermi_level_percent": {"Rh 4d": 54, "Au 5d": 3, "Zn 3d": 2, "the rest": 41}, "states_at_the_fermi_level_per_eV_per_atom_of_its_element": {"Rh 4d": 0.41, "Au 5d": 0.041, "Zn 3d": 0.01}}, "ground_state": {"method": "r²SCAN", "program": "our DFT code", "energy_above_hull_meV_per_atom": 21, "magnetic_order": "none"}, "notes_on_the_results": {"notes": ["Within 1.5 eV of the Fermi level the density of states, per eV and atom and averaged over about 0.1 eV, is highest (1.38) at −1.10 eV. It stays above half of that from −2.93 to −0.53 eV, which reaches beyond those 1.5 eV. Within 1.5 eV of the Fermi level it is lowest (0.20) at +0.75 eV.", "The rest of the states lies in shells that aren't named, such as most elements' outer s, or in no orbital, as between the atoms. At the Fermi level it is so large that the named shells are a poor description. Most metals' empty p shells aren't projected on, so their neighbours' counts and shares take in part of that weight.", "The remaining notes are on the crystal's structure and ground state.", "The crystal lies 21 meV per atom above another structure of this formula, one built by analogy with a form of Rh₂AgZn₃, in space group Cmmm."]}, "run_times": {"this_property": ["Our DFT code, r²SCAN single point with density of states (6 atoms, 576 k-points, 3,528-point k-mesh for the density of states): 42 s on 4 vCPUs (Intel Xeon)."]}}